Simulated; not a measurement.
{"formula": "Ti2IrAu2", "space_group": "Cmmm", "property": "Bader charges", "method": {"name": "r²SCAN, with Bader's analysis of the density", "program": "our DFT code", "known_error": "In our tests on over 100 crystals, our DFT code's and VASP's mean charges of an element differed by 0.01 e in the median, and by about 0.3 e at most, in perchlorates, where our DFT code's match a calculation with all the electrons."}, "notes": ["A Bader charge is not an oxidation state: in a salt it's usually smaller, and in an alloy it also counts how the atoms share the space.", "Our own script averages the atoms' charges, and gives any maximum of the density on a bond between two like atoms of a non-metal or metalloid to those atoms.", "Electrons between the atoms, as in an electride, count as an atom's unless the density has a maximum there.", "The values leave out spin–orbit coupling.", "The remaining notes are on the crystal's structure and ground state.", "r²SCAN can give a metal moments that are too large, or that the real one lacks, and can choose the wrong order."], "values": {"mean_charges_e": {"Ti": 1.44, "Ir": -1.63, "Au": -0.63}, "mean_basin_volumes_Å3": {"Ti": 9.7, "Ir": 21.1, "Au": 21.2}}, "structure": {"cell": {"a": 2.895, "b": 19.839, "c": 2.891}, "sites": [["Ti", "4i", 0, 0.0882, 0], ["Ir", "2c", 0.5, 0, 0.5], ["Au", "4j", 0, 0.3128, 0.5]], "relaxed_in": "r²SCAN", "starting_structure": "a calculated one from the Alexandria database"}, "ground_state": {"method": "r²SCAN", "program": "our DFT code", "energy_above_hull_meV_per_atom": 93, "magnetic_order": "antiferromagnetic"}, "run_times": {"this_property": ["Our DFT code, r²SCAN single point with Bader charges (10 atoms, 560 k-points, spin-polarised): 58 s on 16 vCPUs (Intel Xeon)."]}}